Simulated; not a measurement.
{"formula": "NiPt5Ga2", "space_group": "Pbam", "property": "plasma frequency and Fermi velocity", "method": {"name": "r²SCAN", "program": "The DFT code and BoltzTraP2 26.3.1", "known_error": "In our tests on 28 metals, its plasma frequencies missed the measured ones by 13% in the median and were mostly too high, most of all in the magnets Fe and FeSn, at 1.7 and 2.6 times the measured."}, "notes": ["BoltzTraP2 interpolated the bands from 1080 irreducible k-points. The sums over the Fermi surface are at 300 K, without spin–orbit coupling. The plasma frequency is Drude's, unscreened. All electrons are taken to have one mean free path λ, which isn't calculated. Correlations that make electrons heavier are left out.", "These are the figures of the magnetic order that is given, and can change much with that order.", "The remaining notes are on the crystal's structure and ground state.", "r²SCAN can give a metal moments that are too large, or that the real one lacks, and can choose the wrong order."], "structure": {"cell": {"a": 5.443, "b": 10.865, "c": 3.896}, "sites": [["Ni", "2a", 0, 0, 0], ["Pt", "2c", 0, 0.5, 0], ["Pt", "4g", 0.0406, 0.2386, 0], ["Pt", "4h", 0.2293, 0.8838, 0.5], ["Ga", "4h", 0.2306, 0.6259, 0.5]], "relaxed_in": "r²SCAN", "starting_structure": "a calculated one from the Alexandria database"}, "values": {"plasma_frequency_eV": 3.0, "rms_fermi_velocity_1e5_m_per_s": 3.4, "resistivity_times_mean_free_path_1e-16_ohm_m2": 19.9, "lowest_plasma_frequency_eV": 2.8, "highest_plasma_frequency_eV": 3.13, "resistivity_times_mean_free_path_along_best_axis_1e-16_ohm_m2": 17.8, "resistivity_times_mean_free_path_along_worst_axis_1e-16_ohm_m2": 23.8, "spin_polarisation_of_current_percent": -2}, "ground_state": {"method": "r²SCAN", "program": "dft", "energy_above_hull_meV_per_atom": 12, "magnetic_order": "ferromagnetic"}, "notes_on_the_results": {"notes": ["The plasma frequency is 3.13 eV along c, 3.06 along a and 2.80 along b, with a root mean square of 3.00.", "The resistivity times λ is 17.8 × 10⁻¹⁶ Ω m² along c, 19.1 along a and 23.8 along b, with a harmonic mean of 19.9.", "The mean plasma frequency is 2.10 eV for the majority spin and 2.14 eV for the minority spin, which add in squares. In these sums the two spins have 0.16 and 0.27 states per eV and atom, with root-mean-square velocities of 3.86 and 3.08 × 10⁵ m/s. With one relaxation time, the current's spin polarisation is 2%, in favour of the minority spin."]}, "run_times": {"this_property": ["r²SCAN single point with band energies, 10 runs (16 atoms, 440 k-points, spin-polarised): from 32 s (bands at 64 k-points) to 3.1 min (bands at 320 k-points) on 16 vCPUs, summing to 18 min.", "BoltzTraP2, band interpolation and Boltzmann transport, 4 runs (16 atoms): from 3 s (17 bands, 64 irreducible k-points) to 10 s (20 bands, 1,080 irreducible k-points) on 4 vCPUs (AMD EPYC), summing to 20 s.", "Together these used 4.8 vCPU-hours."]}}